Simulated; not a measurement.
{"reaction": "SiF3(NiPr2) → SiF3 + NiPr2", "what": "Loss of NiPr2 from (diisopropylamino)trifluorosilane as a radical, in the gas", "ligands": {"NiPr2": "diisopropylamido"}, "about": "Each species is calculated as one uncharged molecule in vacuum, in its lowest form found, whatever its form in a real solid, liquid or vapour. Molecules are chosen to fill series, and some have never been made.", "series": ["Loss of X from SiF3X as a radical, in the gas", "Loss of NiPr2 from Si(NiPr2)Z3 as a radical, in the gas"], "method": {"program": "The DFT code, in Gaussian basis sets, with all electrons and scalar relativity (X2C).", "structures": "Shapes, conformers and spins were searched with the learned potential OrbMol-v2. The lowest few of each spin were then relaxed in PBE0-D3(BJ), which also gave the harmonic vibrations. That used x2c-TZVPPall on C and H, and the energies' basis on other atoms.", "energies": "Single points on those structures, each with a search for lower electronic states, in x2c-TZVPPall (quadruple zeta from K on) with added diffuse functions, and with no counterpoise correction. Open shells are unrestricted, and so is a singlet where that lowers it. Each species has the spin that is lowest in ωB97M-V, which is the main method. ωB97M(2) is a double hybrid.", "CCSD(T)": "On restricted Hartree–Fock orbitals, in x2c-TZVPPall, plus MP2's change on going to x2c-QZVPPall with added diffuse functions. Hf to Hg instead have cc-pwCVTZ-PP and cc-pwCVQZ-PP, with core potentials. The valence is correlated, with any shells just under it, and the rest is frozen. It isn't extrapolated to a complete basis.", "thermal_terms": "An ideal gas at 1 bar, of rigid rotors with PBE0-D3(BJ)'s unscaled harmonic vibrations. The entropy of modes under about 100 cm⁻¹ is damped by Grimme's formula. Only one conformer counts, so entropies and free energies of floppy molecules are rough. All the methods share these terms, and the spin–orbit shift.", "charges_and_bond_orders": "Intrinsic charges and spin populations come from the DFT code's own form of intrinsic atomic orbitals, and bond orders are Wiberg–Mayer indices in similar orbitals.", "spin_orbit_coupling": "Only degenerate radicals' first-order lowering is counted, from their PBE0 orbitals, or for a free atom from the DFT code's built-in PBE atom."}, "check_against_measurements": "This reaction counts as unchecked, as the check had too few cases like it. On 36 measured main-group bond enthalpies (nearly all to H, halogens or alkyls, and none of them to Ga or In), ωB97M-V is off by a mean of 10 kJ/mol (3.1%), and passes the marks that were set beforehand.", "check_of_the_search": "Of 139 random reactions that were searched again, with 2.5 times the effort and other random starts, 0 of 263 species and 2 of 32 saddles came out over 4 kJ/mol lower. The largest fall in a barrier was 41 kJ/mol (13%). The reaction enthalpies moved by a mean of 0.1 kJ/mol (0.04%). That leaves out 1 whose repeat hadn't ended.", "products_less_reactants": {"enthalpy_at_298_K_kJ_per_mol": {"ωB97M-V": 445.3, "PBE0-D3(BJ)": 417.2, "r²SCAN-D4": 403.1, "ωB97M(2)": 440.7, "CCSD(T)": 441.2}, "agreement": "The 5 values agree on its sign. They span 42 kJ/mol, or 9% of ωB97M-V's.", "its_parts_kJ_per_mol": {"ωB97M-V electronic energy": 458.7, "spin–orbit shift": 0.0, "PBE0-D3(BJ) zero-point energy": -15.3, "heating to 298 K": 1.9}, "PBE0-D3(BJ)_entropy_at_298_K_J_per_mol_K": 192, "ωB97M-V_Gibbs_energy_at_1_bar_kJ_per_mol": {"298 K": 388, "500 K": 348, "700 K": 309}, "D3(BJ)_dispersion's_part_of_PBE0's_value_kJ_per_mol": 19.0}, "the_broken_bond_in_PBE0-D3(BJ)": {"ligand": "NiPr2", "distances_Å": {"Si–N": 1.673}, "bond_order": 0.91, "relaxed_force_constant_N_per_m": 515, "ligand's_intrinsic_charge_e": -0.31, "ligand's_Bader_charge_e": -0.73, "electronic_energy_to_part_the_unrelaxed_fragments_kJ_per_mol": 452, "their_relaxation_afterwards_kJ_per_mol": {"the rest": -2, "the ligand": -21}}, "ceilings_on_the_rate": {"method": "A rough ceiling, as no path was searched: the equilibrium constant, times the rate at which the two products would rejoin if every collision of hard spheres 5 Å across did so, and at most kT/h. A barrier to rejoining, a change of spin or the need to line up makes the real rate lower, perhaps by powers of ten. It's the forward rate alone, in the high-pressure limit, so a small molecule at a reactor's pressure can be far slower, and a surface far faster. The rates aren't checked against measurements, and an error of 10 kJ/mol changes one 8-fold at 300 °C. The methods share their entropies, whose error can be tenfold too, and isn't in the spread.", "200 °C": {"log10_of_the_rate_per_s": {"ωB97M-V": -29.3, "PBE0-D3(BJ)": -26.2, "r²SCAN-D4": -24.6, "ωB97M(2)": -28.8, "CCSD(T)": -28.8}, "spread_across_methods_in_powers_of_ten": 4.7, "in_ωB97M-V": {"set_by": "the products' parting", "ΔH_kJ_per_mol": 444, "log10_of_the_prefactor_of_exp(−ΔH/RT)_per_s": 19.7}}, "300 °C": {"log10_of_the_rate_per_s": {"ωB97M-V": -20.7, "PBE0-D3(BJ)": -18.2, "r²SCAN-D4": -16.9, "ωB97M(2)": -20.3, "CCSD(T)": -20.3}, "spread_across_methods_in_powers_of_ten": 3.8, "in_ωB97M-V": {"set_by": "the products' parting", "ΔH_kJ_per_mol": 443, "log10_of_the_prefactor_of_exp(−ΔH/RT)_per_s": 19.7}}, "400 °C": {"log10_of_the_rate_per_s": {"ωB97M-V": -14.7, "PBE0-D3(BJ)": -12.5, "r²SCAN-D4": -11.4, "ωB97M(2)": -14.3, "CCSD(T)": -14.4}, "spread_across_methods_in_powers_of_ten": 3.3, "in_ωB97M-V": {"set_by": "the products' parting", "ΔH_kJ_per_mol": 442, "log10_of_the_prefactor_of_exp(−ΔH/RT)_per_s": 19.6}}}, "species": [{"species": "SiF3(NiPr2)", "name": "(diisopropylamino)trifluorosilane", "formula": "C6H14F3NSi", "spin": "singlet", "starts_relaxed": {"by the learned potential": 32, "by DFT, until clearly higher": 3}, "in_PBE0-D3(BJ)": {"bonds_to_the_centre": [{"ligand": "F", "count": 3, "distances_Å": {"Si–F": 1.579}, "bond_order": 0.68, "relaxed_force_constant_N_per_m": 562, "ligand's_intrinsic_charge_e": -0.55}, {"ligand": "NiPr2", "count": 1, "distances_Å": {"Si–N": 1.673}, "bond_order": 0.91, "relaxed_force_constant_N_per_m": 515, "ligand's_intrinsic_charge_e": -0.31}], "angles_degrees": {"F–Si–F": [105, 109], "F–Si–N": [111, 112, 115]}, "centre's_charge_e": {"intrinsic": 1.96, "Bader": 3.29}, "dipole_moment_D": 3.24, "highest_filled_level_eV": -7.07, "orbital_gap_eV": 6.77, "zero_point_energy_kJ_per_mol": 540.0, "entropy_at_298_K_J_per_mol_K": 481, "strongest_harmonic_infrared_bands_[cm⁻¹,km/mol]": [[945, 162], [971, 159], [1064, 100], [1221, 126], [1246, 90]], "atoms_Å": "Si 0.000 0.000 0.000; F -0.217 -0.197 -1.552; F -1.441 -0.181 0.631; F 0.389 1.507 0.265; C 2.594 -2.782 -0.485; C 1.210 -2.415 0.029; C 0.681 -3.443 1.022; N 1.173 -1.049 0.570; C 2.024 -0.757 1.731; C 3.156 0.197 1.379; C 1.217 -0.257 2.920; H 2.930 -2.063 -1.233; H 3.329 -2.807 0.322; H 2.576 -3.773 -0.942; H 0.538 -2.422 -0.834; H 1.315 -3.507 1.910; H -0.329 -3.187 1.343; H 0.657 -4.434 0.566; H 2.473 -1.709 2.023; H 3.824 0.332 2.232; H 3.740 -0.187 0.542; H 2.764 1.176 1.098; H 0.431 -0.966 3.184; H 1.862 -0.115 3.789; H 0.749 0.708 2.704"}}, {"species": "SiF3", "name": "silicon trifluoride", "formula": "F3Si", "spin": "doublet", "⟨S²⟩_in_ωB97M-V": 0.751, "starts_relaxed": {"by the learned potential": 16, "by DFT, until clearly higher": 3}, "in_PBE0-D3(BJ)": {"bonds_to_the_centre": [{"ligand": "F", "count": 3, "distances_Å": {"Si–F": 1.581}, "bond_order": 0.73, "relaxed_force_constant_N_per_m": 555, "ligand's_intrinsic_charge_e": -0.54}], "angles_degrees": {"F–Si–F": [108]}, "centre's_charge_e": {"intrinsic": 1.63, "Bader": 2.55}, "centre's_intrinsic_spin_population": 0.83, "dipole_moment_D": 1.11, "highest_filled_level_eV": -7.92, "orbital_gap_eV": 4.48, "zero_point_energy_kJ_per_mol": 22.1, "entropy_at_298_K_J_per_mol_K": 283, "strongest_harmonic_infrared_bands_[cm⁻¹,km/mol]": [[282, 20], [399, 58], [826, 75], [954, 371]], "atoms_Å": "Si 0.000 0.000 0.000; F -1.015 0.765 0.940; F -0.079 0.652 -1.438; F 1.459 0.234 0.562"}}, {"species": "NiPr2", "name": "diisopropylaminyl radical", "formula": "C6H14N", "smiles": "CC(C)[N]C(C)C", "spin": "doublet", "⟨S²⟩_in_ωB97M-V": 0.754}], "run_times": ["search over shapes, conformers and spins, with the learned potential OrbMol-v2, 3 runs (4 to 25 atoms): 37 to 106 s each on 4 vCPUs (AMD EPYC).", "PBE0-D3(BJ) relaxations and vibrations, in the DFT code, 2 runs (21 to 25 atoms): 71 to 288 s each on 8 vCPUs (AMD EPYC).", "single points in four functionals, with PBE0's charges and bond orders, in the DFT code, 2 runs (21 to 25 atoms): 65 to 226 s each on 8 vCPUs (AMD EPYC).", "PBE0-D3(BJ) relaxations and vibrations, in the DFT code (4 atoms): 34 s on 4 vCPUs (AMD EPYC).", "single points in four functionals, with PBE0's charges and bond orders, in the DFT code (4 atoms): 13 s on 4 vCPUs (AMD EPYC).", "CCSD(T) in a triple-zeta basis, and MP2 in a quadruple-zeta one, in the DFT code (25 atoms): 40 s on one H200.", "CCSD(T) in a triple-zeta basis, and MP2 in a quadruple-zeta one, in the DFT code (4 atoms): 16 s on 4 vCPUs (AMD EPYC).", "CCSD(T) in a triple-zeta basis, and MP2 in a quadruple-zeta one, in the DFT code, in which at least one calculation stopped for want of memory (21 atoms): 104 s on 16 vCPUs (AMD EPYC).", "CCSD(T) in a triple-zeta basis, and MP2 in a quadruple-zeta one, in the DFT code (21 atoms): 586 s on 32 vCPUs (AMD EPYC).", "PBE0-D3(BJ) single points of the two unrelaxed fragments, in the DFT code (21 atoms): 10 s on 8 vCPUs (AMD EPYC)."]}